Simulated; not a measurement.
{"step": "NH* → H* + N*", "face": "PtSi(011)", "about": "Part of a network of reactions for the thermal atomic layer deposition of PtSi on itself. The slab was cut from the crystal at rev-vdW-DF2's lattice (a = 5.657, b = 3.626, c = 5.967 Å), and is 8.2 Å thick, with its lowest 50% of atoms held and Si outermost. In rev-vdW-DF2 it had the lowest surface energy of 37 endings of 9 low-index faces that aren't polar, each in its smallest cell, at chemical potentials midway between those of the film's equilibria with its two neighbouring solids. In rev-vdW-DF2's tests of this slab with Cl, CO and an adatom, a finer k-mesh than the energies' moved an energy of adsorption by up to 0.02 eV (1.4%), and more held layers by 0.11 eV (9.7%), where the percentages are of those energies' mean size.", "method": "Plane-wave PAW DFT in our DFT code. rev-vdW-DF2 made the structures and vibrations, from starts that learned potentials proposed, and r²SCAN+rVV10, optB88-vdW and RPBE are single points on those structures. optB88-vdW is close kin to rev-vdW-DF2, so their agreement shows little, and RPBE has no dispersion, so it binds large fragments too weakly. A star marks what is adsorbed. Each fragment is alone in its cell on a clean face, where a film that grows is crowded and rough. Energies are electronic, with no zero-point energy unless they say so. The slab is Pt48Si48, with its lowest 48 atoms held, in a cell of 1.58 nm² by 22.5 Å, with a dipole correction. Its k-mesh is 2×2 shifted for structures and 2×2 shifted for energies, which are extrapolated from a Gaussian smearing of 0.2 eV. Each energy had a search for lower electronic states. rev-vdW-DF2's also tested for a magnet, and the other methods have spin only where it found one. Wavenumbers are with the slab held still, so by the reduced mass the stretch of a bond to one of its atoms is too low, by up to about half where that atom is much the lighter. Reactants and products are each at their lowest found, and apart, from runs that aren't among those timed here. Atoms count as bonded within 1.22 times the sum of their covalent radii plus 0.1 Å, and hollows of different stacking aren't told apart.", "search": "The learned potential PET-MAD began 18 scans and 40 guesses with the bonds half made, and refined the lowest, which it also tried at 24 other places. Another learned potential climbed from 32 copies of the lowest tops. DFT tried 3 of the lowest paths, and a lower one may exist. Moves between sites and conformers are taken to be faster than the step. One calculator jumped between all these structures, which is the likely cause of any warning on its trajectory's energy.", "known_errors": ["Against 15 barriers of small molecules on Ru, Rh, Ir and NiAl, derived from measurements (three are those of functionals that match molecular beams, one of them RPBE), the mean absolute error was 0.41 eV (46% of the mean size) in rev-vdW-DF2, 0.50 (55%) in r²SCAN+rVV10, 0.35 (39%) in optB88-vdW and 0.16 (18%) in RPBE. On average rev-vdW-DF2 put the 7 from the gas 0.56 eV (77%) too low, the 5 splittings on the surface 0.29 eV (31%) too low and the 3 recombinations 0.28 eV (22%) too high. In rev-vdW-DF2, 29 differences between them of over 0.2 eV (0.87 on average) were 58% off, and 86% had the right sign. So rev-vdW-DF2 missed our pass mark (0.2 eV and 25%, with differences under 50% off and 85% right in sign). RPBE met it. Trends between faces are barely tested. No measured case had a halogen, a precursor or a large ligand, or was on Mo or a silicide.", "A random 162 steps were searched again on PET-MAD alone, about three times as hard and from another seed. In rev-vdW-DF2 its top was over 0.1 eV lower (about 14% of a typical barrier) in 24, and that much higher in 11. Only 10 of the lower ones were converged saddles that lead to the products, and those were at most 0.5 eV lower.", "As a test of the program alone, VASP made r²SCAN+rVV10 single points on the same structures for 1099 steps of smaller fragments without spin. Its barriers differed from our DFT code's by a mean 0.004 eV (0.6% of their mean size), and by at most 0.03."], "outcome": "The top is a saddle that was converged on DFT's forces, with a negative curvature along its mode. DFT relaxations from its two sides gave the structures before and after it. Those could stop at 0.05 eV/Å, so either may be a shelf and no true minimum.", "top_above_the_reactants_eV": {"rev-vdW-DF2": 1.82, "r²SCAN+rVV10": 2.02, "optB88-vdW": 1.87, "RPBE": 1.99, "range": "0.20 eV, 10% of their mean size (0.20 eV without RPBE)"}, "reaction_energy_eV": {"rev-vdW-DF2": 0.66, "r²SCAN+rVV10": 0.57, "optB88-vdW": 0.62, "RPBE": 0.6, "range": "0.09 eV, 15% of their mean size (0.09 eV without RPBE)", "signs": "agree"}, "rates": {"about": "By transition-state theory, at kT/h over the highest in free energy of the top and the two sides, with no tunnelling, diffusion or count of equivalent paths. Where two fragments meet, a constant is per site, and is to be multiplied by both coverages. The adsorbate's atoms vibrate harmonically on a rigid slab, with imaginary modes and those under 50 cm⁻¹ raised to that, which understates the entropy of what is loosely bound.", "°C": [200, 300, 400], "forward": {"rev-vdW-DF2_zero_point_change_to_the_top_eV": -0.18, "rev-vdW-DF2_prefactor_over_the_top_at_300_°C_per_s": "5.0e+12", "log10_rate_constant_per_s": {"rev-vdW-DF2": [-4.9, -1.8, 0.4], "r²SCAN+rVV10": [-7.0, -3.5, -1.1], "optB88-vdW": [-5.4, -2.2, 0.0], "RPBE": [-6.7, -3.3, -0.9], "range": [2.1, 1.7, 1.5], "range_without_RPBE": [2.1, 1.7, 1.5]}}, "backward": {"rev-vdW-DF2_zero_point_change_to_the_top_eV": -0.09, "rev-vdW-DF2_prefactor_over_the_top_at_300_°C_per_s": "5.4e+12", "log10_rate_constant_per_s": {"rev-vdW-DF2": [1.3, 3.3, 4.8], "r²SCAN+rVV10": [-1.8, 0.8, 2.6], "optB88-vdW": [0.2, 2.5, 4.0], "RPBE": [-1.2, 1.3, 3.0], "range": [3.1, 2.5, 2.2], "range_without_RPBE": [3.1, 2.5, 2.2]}}}, "in_rev-vdW-DF2": {"apart": {"NH*": "N to 2 Si", "H*": "H to 1 Si", "N*": "N to 2 Si"}, "along_the_path": {"before": {"eV_against_the_top_on_the_structures_mesh": -1.82, "parting_N1–H2_Å": 1.02, "bonded": "N to 2 Si"}, "top": {"eV_against_the_top_on_the_structures_mesh": 0.0, "parting_N1–H2_Å": 1.64, "bonded": "N to 1 Pt and 2 Si; H to 1 Pt"}, "after": {"eV_against_the_top_on_the_structures_mesh": -0.32, "parting_N1–H2_Å": 3.31, "bonded": "N to 2 Si; H to 1 Pt"}}, "at_the_top": {"bonds_to_the_slab_Å": {"N1–Si(s)": [1.76, 1.81], "N1–Pt(s)": [2.34], "H2–Pt(s)": [1.76]}, "bader_charge_e": -1.57, "bader_charges_e": {"N1": -1.7, "H2": 0.13}, "work_function_eV": {"clean": 5.07, "with_it": 5.04}, "d_band_centre_of_the_bonded_atoms_when_clean_eV": -3.4, "largest_move_of_a_slab_atom_Å": 1.07, "wavenumbers_cm-1": "773i 335 534 599 793 997", "structure_Å": "N1 0.00 0.00 0.71; H2 1.33 -0.91 0.40; Pt(s) 0.43 0.46 -1.55; Si(s) -0.13 1.79 0.44; Si(s) -1.45 -0.60 -0.09; Pt(s) 2.52 -1.51 -0.75"}}, "notes_on_the_results": {"doubts": ["NH* moves an atom of the slab by 1.4 Å, so it doesn't simply lie on the face as that was cut.", "N* moves an atom of the slab by 1.58 Å, so it doesn't simply lie on the face as that was cut.", "The top moves an atom of the slab by 1.07 Å, so it doesn't simply lie on the face as that was cut."]}, "run_times": ["a search for a fragment's poses with the learned potential PET-MAD (98 atoms): 231 s on 16 vCPUs (Intel Xeon).", "a search for a step's saddles with the learned potential PET-MAD (98 atoms): 1,359 s on 16 vCPUs (Intel Xeon).", "rev-vdW-DF2 search for a saddle and its ends in our DFT code, with the learned potential PET-MAD choosing the steps, 2 runs (98 atoms): 989 to 996 s each on 16 vCPUs (AMD EPYC, Intel Xeon).", "rev-vdW-DF2 relaxation of a slab in our DFT code (96 atoms): 43 s on 16 vCPUs (AMD EPYC).", "rev-vdW-DF2 single point on a slab in our DFT code, with a search for lower electronic states, 3 runs (96 to 98 atoms): 43 to 655 s each on 16 vCPUs (AMD EPYC, Intel Xeon).", "r²SCAN+rVV10 single point on a slab in our DFT code, with a search for lower electronic states, 2 runs (96 to 98 atoms): 147 to 204 s each on 16 vCPUs (AMD EPYC).", "optB88-vdW single point on a slab in our DFT code, with a search for lower electronic states, 2 runs (96 to 98 atoms): 33 to 54 s each on 16 vCPUs (AMD EPYC).", "RPBE single point on a slab in our DFT code, with a search for lower electronic states, 2 runs (96 to 98 atoms): 36 to 64 s each on 16 vCPUs (AMD EPYC).", "searches for saddles and their ends with a learned potential, and not DFT (98 atoms): 22 s on one shared H100.", "rev-vdW-DF2 force constants of an adsorbate by finite differences in our DFT code (98 atoms): 245 s on 16 vCPUs (AMD EPYC)."]}